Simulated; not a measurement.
{"formula": "Hf(SeO4)2", "space_group": "P-3m1", "property": "band gap", "method": {"name": "HSE06, without phonons or spin–orbit coupling, but for the values that name the coupling", "program": "dft", "known_error": "In our tests on crystals other than halides to which it gave 4 to 6 eV, HSE06 missed 14 measured band gaps by 0.4 eV on average, nearly always too narrow, and 28 edges of absorption by as much, either way."}, "notes": ["The change that spin–orbit coupling makes to the gap is from HSE06 made self-consistent with it.", "Coordinates of k are in the reciprocal axes of the conventional cell."], "values": {"band_gap_eV": 5.9, "gap_type": "direct", "valence_top_at": "Γ", "conduction_bottom_at": "Γ", "least_direct_gap_eV": 5.9, "band_gap_with_spin_orbit_eV": 5.89, "least_direct_gap_with_spin_orbit_eV": 5.89}, "structure": {"cell": {"a": 5.508, "c": 6.041}, "sites": [["Hf", "1a", 0, 0, 0], ["Se", "2d", "1/3", "2/3", 0.3022], ["O", "2d", "1/3", "2/3", 0.5655], ["O", "6i", 0.1741, 0.8259, 0.1965]], "relaxed_in": "r²SCAN+rVV10", "starting_structure": "a calculated one from the Alexandria database"}, "ground_state": {"method": "r²SCAN+rVV10", "program": "dft", "energy_above_hull_meV_per_atom": 31, "band_gap_eV": 4.55, "band_gap_with_spin_orbit_eV": 4.54, "magnetic_order": "none"}, "notes_on_the_results": {"notes": ["The valence bands are as high at a point near k = (0, 0.13, 0.14), to within 0.01 eV."]}, "run_times": {"this_property": ["HSE06 single point with band energies, 2 runs (11 atoms): 10 s (3×3×3 k-mesh, bands at 1 k-point) and 17 s (36 k-points, bands at 6 k-points) on 16 vCPUs (AMD EPYC).", "HSE06+SOC single point with band energies (11 atoms, 3×3×3 k-mesh, bands at 1 k-point): 43 s on 16 vCPUs (AMD EPYC).", "Together these used 19 vCPU-minutes."]}}